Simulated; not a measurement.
{"formula": "MgZr3PdPt2In2", "space_group": "Amm2", "property": "surface energy and work function", "of": {"face": "(0 1 1)", "terminations": ["half a plane of In, with Pt at 0.53 Å beneath it as cut", "half a plane of In, with ZrPdIn at 1.72 Å beneath it as cut"]}, "method": {"name": "r²SCAN on a slab", "program": "dft", "known_error": "In our r²SCAN tests, work functions were 0.2 eV too low on average and up to 0.7 (37 faces of 16 crystals), and five elements' mean surface energies within 21% of measurement; compounds' are untested."}, "notes": ["The surface stress is rough: in our test on one face of a metal, it went from 0.8 to 1.9 N/m with the mesh and the thickness.", "The cut leaves half of one plane on each side, and a face that ends in a whole plane can have very different values.", "The cut breaks 18.6 Zr–In (3.07 to 3.25 Å), 7.4 Pt–In (2.82 to 2.83 Å), 7.4 Zr–Pt (3.00 Å), 3.7 Pd–In (2.68 Å) and 3.7 Zr–Pd (3.05 Å) bonds per nm², for the two new faces together.", "The slab's two sides differ, so its energy and stress are their means, and any pair of numbers is in the order of the terminations.", "The slab is bare and stoichiometric. A learned potential (PET-OMat) chose its cut and starting positions, from which r²SCAN relaxed it, with its middle held. A reconstruction may have been missed, and no other thickness was tried.", "The values leave out spin–orbit coupling."], "structure": {"cell": {"a": 3.575, "b": 13.133, "c": 7.392}, "sites": [["Mg", "2a", 0, 0, 0], ["Zr", "2b", 0.5, 0, 0.3338], ["Zr", "4e", 0.5, 0.1997, 0.9545], ["Pd", "2b", 0.5, 0, 0.7464], ["Pt", "4d", 0, 0.1629, 0.2378], ["In", "4d", 0, 0.1329, 0.6154]], "relaxed_in": "r²SCAN", "starting_structure": "a calculated one from the Open Quantum Materials Database", "slab": {"atoms": 36, "thickness_A": 12.9, "surface_cell": {"a": 3.57, "b": 15.07, "gamma": 90.0}}}, "values": {"mean_surface_energy_J_per_m2": 1.64, "work_function_eV": [4.37, 4.22], "mean_tensile_surface_stress_averaged_over_directions_N_per_m": 1.6, "outer_atoms_move_out_from_slab_middle_A": [{"In": 0.13}, {"In": -0.28}]}, "ground_state": {"method": "r²SCAN", "program": "dft", "energy_above_hull_meV_per_atom": 21, "magnetic_order": "none"}, "notes_on_the_results": {"notes": ["Another cut of this face gives 1.58 J/m², as the mean of its two sides."]}, "run_times": {"this_property": ["The learned potential PET-OMat, first guess at the structure, which DFT may not use (9 atoms): 7 s on 4 vCPUs (AMD EPYC).", "The learned potential PET-OMat, screening and relaxations of candidate slabs, 3 runs (at most 112 atoms): from 37 s (1 face) to 4.5 min (12 faces) on 16 vCPUs (AMD EPYC), summing to 5.9 min.", "r²SCAN relaxation in a fixed cell, 5 runs (cell with vacuum): from 16 s (18 atoms, 55 k-points, 5 steps) to 8.6 min (72 atoms, 15 k-points, 6 steps) on 16 vCPUs, summing to 14 min.", "r²SCAN single point, 10 runs: from 21 s (9 atoms, 1,280 k-points) to 2.5 min (72 atoms, 28 k-points, cell with vacuum) on 16 vCPUs, summing to 14 min.", "Together these used 9.1 vCPU-hours.", "These runs were for 5 cuts of its faces together."]}}